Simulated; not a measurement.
{"series": "Permittivity and gap: rutile TiO₂ with 1 Al for Ti in 8 formula units, made neutral, in the lowest arrangement found, as a (001) film at +2% biaxial strain", "what_changes": "what makes it neutral", "about": "These values are gathered from the members' own records, and the series may have further members that aren't given here. A pair of members is compared in the methods that have both. The methods disagree on it if two put it in opposite orders, each by more than any stated margin, and it's otherwise too close to tell if one is within that margin. Signs are counted likewise. A percentage is null where the mean size is within the margin. Agreement between methods doesn't show that they're right.", "quantities": [{"quantity": "1000 over the static permittivity normal to the film", "methods_and_checks": ["DFT in VASP at 0 K, in small ordered cells, from structures that the learned potential PET-MAD proposed. Each functional has its own relaxations. A ferroelectric cell's permittivity is that of one frozen domain. So a dopant or strain that makes it more polar can lower it here, and yet raise it at room temperature, by bringing the Curie point nearer. No such permittivity has a check against measurements. Of the checks against measurements that bear on such cells, r²SCAN+rVV10 passed 1 and missed 4, as the members' records say. It missed the check of changes with doping and alloying. A doped cell is one arrangement in one shape of cell, either of which can decide the sign of a change. Undoped rutile TiO₂ is much too soft here. Its permittivity in r²SCAN+rVV10 is about 270 along a and 440 along c, against a measured 90 and 167 at room temperature, and 115 and 251 at 4 K (Samara and Peercy). So it probably turns polar too readily with strain or dopants. In PBEsol even the stress-free crystal distorts, by its vibration at (½, ½, ¼), which the real one doesn't."], "agreement": {"margin": 0.3, "all methods": {"on_each_pair's_order": {"agree": 2, "disagree": 0, "too_close_to_tell": 1}}, "LDA against r²SCAN+rVV10": {"on_each_pair's_order": {"agree": 2, "disagree": 0, "too_close_to_tell": 1}, "mean_difference": -0.467, "mean_absolute_difference_as_percent_of_the_mean_size": 5.7}}}, {"quantity": "1000 over the mean static permittivity", "methods_and_checks": ["DFT in VASP at 0 K, in small ordered cells, from structures that the learned potential PET-MAD proposed. Each functional has its own relaxations. A ferroelectric cell's permittivity is that of one frozen domain. So a dopant or strain that makes it more polar can lower it here, and yet raise it at room temperature, by bringing the Curie point nearer. No such permittivity has a check against measurements. Of the checks against measurements that bear on such cells, r²SCAN+rVV10 passed 1 and missed 4, as the members' records say. It missed the check of changes with doping and alloying. A doped cell is one arrangement in one shape of cell, either of which can decide the sign of a change. Undoped rutile TiO₂ is much too soft here. Its permittivity in r²SCAN+rVV10 is about 270 along a and 440 along c, against a measured 90 and 167 at room temperature, and 115 and 251 at 4 K (Samara and Peercy). So it probably turns polar too readily with strain or dopants. In PBEsol even the stress-free crystal distorts, by its vibration at (½, ½, ¼), which the real one doesn't."]}, {"quantity": "the permittivity between fields of ±1 MV/cm normal to the film", "methods_and_checks": ["DFT in VASP at 0 K, in small ordered cells, from structures that the learned potential PET-MAD proposed. Each functional has its own relaxations. Of the checks against measurements that bear on such cells, r²SCAN+rVV10 passed none and missed 1, as the members' records say. A doped cell is one arrangement in one shape of cell, either of which can decide the sign of a change."], "agreement": {"margin": 4.0, "all methods": {"on_each_pair's_order": {"agree": 2, "disagree": 1}}, "LDA against r²SCAN+rVV10": {"on_each_pair's_order": {"agree": 2, "disagree": 0, "too_close_to_tell": 1}, "mean_difference": 4.17}}}, {"quantity": "the gap, in eV", "methods_and_checks": ["DFT in VASP at 0 K, in small ordered cells, from structures that the learned potential PET-MAD proposed. Each functional has its own relaxations, but for the hybrids and any G₀W₀, which are on the r²SCAN+rVV10 structures. Of the checks against measurements that bear on such cells, HSE06 passed 1 and missed none, as the members' records say. A doped cell is one arrangement in one shape of cell, either of which can decide the sign of a change."], "agreement": {"margin": 0.02, "all methods": {"on_each_pair's_order": {"agree": 3, "disagree": 0}}, "LDA against r²SCAN+rVV10": {"on_each_pair's_order": {"agree": 3, "disagree": 0}, "mean_difference": -0.403, "mean_absolute_difference_as_percent_of_the_mean_size": 16.4}, "HSE06 against r²SCAN+rVV10": {"on_each_pair's_order": {"agree": 3, "disagree": 0}, "mean_difference": 1.2, "mean_absolute_difference_as_percent_of_the_mean_size": 48.8}, "dielectric-dependent hybrid against r²SCAN+rVV10": {"on_each_pair's_order": {"agree": 3, "disagree": 0}, "mean_difference": 1.04, "mean_absolute_difference_as_percent_of_the_mean_size": 42.2}}}]}